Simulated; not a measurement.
{"material": "amorphous Ti₃₈Zr₃₄Ta₂₈ oxide", "nominal_atomic_percent": {"O": 68.15, "Ta": 8.92, "Ti": 12.1, "Zr": 10.83}, "how_its_cells_were_made": "The learned potential PET-MAD-S 1.6 cooled 6 melts of about 100 atoms (starting temperature 4000 to 4400 K) at 89 to 97 K/ps, with its pressure corrected to DFT's, to 45% of their starting temperature, and then to 300 K in a few ps. VASP, in r²SCAN+rVV10 without spin, then relaxed each glass's atoms and volume at 0 K. Springs kept the hot anions from pairing. So fast a quench leaves more disorder than a real glass has, and the composition may really crystallise or unmix.", "cell": "Number 4 of 6. One cell's values scatter about the glass's.", "atoms_in_the_cell": {"O": 71, "Ta": 10, "Ti": 12, "Zr": 11}, "structure": {"method": "A learned potential's quench, last relaxed in r²SCAN+rVV10 by our DFT code.", "cubic_cell_side_angstrom": 10.89, "positions_angstrom": {"O": [[7.47, 9.51, 7.35], [2.44, 1.69, 8.51], [1.29, 1.66, 3.43], [3.24, 4.32, 7.62], [10.77, 1.98, 9.44], [9.99, 9.47, 6.78], [3.72, 9.06, 0.95], [5.14, 5.62, 3.31], [8.78, 7.66, 0.26], [10.09, 6.37, 2.73], [9.67, 9.1, 2.92], [6.35, 3.81, 1.5], [2.04, 7.42, 3.68], [9.91, 3.58, 3.62], [0.55, 2.81, 6.69], [6.37, 9.75, 0.89], [3.24, 5.69, 5.43], [1.33, 9.92, 2.28], [5.88, 6.48, 0.57], [5.51, 10.81, 8.95], [7.58, 2.59, 6.96], [2.73, 10.1, 8.66], [2.56, 7.29, 9.36], [10.68, 7.56, 8.98], [8.03, 10.14, 9.93], [3.49, 9.42, 3.46], [9.47, 2.28, 0.59], [3.18, 6.37, 1.44], [7.23, 1.15, 1.53], [5.86, 10.47, 3.31], [3.36, 0.85, 2.61], [3.12, 0.1, 5.5], [10.76, 10.26, 9.67], [2.35, 8.18, 6.52], [9.42, 10.61, 0.94], [1.85, 0.87, 0.26], [4.71, 9.32, 7.07], [9.11, 4.46, 6.27], [3.49, 3.04, 0.33], [6.91, 5.2, 9.06], [1.11, 5.84, 7.26], [5.76, 8.03, 5.17], [0.72, 7.84, 0.99], [9.5, 1.48, 5.75], [9.55, 4.29, 8.86], [7.82, 5.06, 3.96], [1.44, 4.13, 9.44], [4.74, 6.97, 8.01], [3.46, 3.67, 2.69], [2.83, 3.1, 5.19], [9.06, 0.68, 8.11], [10.84, 7.43, 5.23], [4.82, 2.36, 8.54], [0.86, 5.08, 4.93], [9.28, 1.05, 3.02], [6.9, 5.7, 6.45], [9.15, 4.64, 0.87], [4.78, 0.77, 0.51], [6.47, 7.94, 9.52], [0.95, 3.25, 1.17], [5.72, 0.57, 6.11], [4.3, 4.95, 10.04], [0.37, 10.41, 4.63], [8.5, 7.46, 4.89], [7.62, 1.76, 9.9], [8.4, 7.2, 7.92], [8.18, 10.18, 4.74], [5.39, 3.7, 5.46], [7.21, 8.08, 2.42], [0.29, 5.61, 10.82], [7.4, 2.53, 4.09]], "Ta": [[3.38, 3.34, 9.22], [4.05, 4.39, 4.37], [1.07, 6.26, 9.11], [9.84, 9.08, 4.97], [2.46, 7.98, 1.9], [10.65, 3.65, 10.68], [6.43, 0.42, 10.47], [7.27, 3.77, 5.46], [1.8, 4.12, 6.38], [10.41, 1.88, 4.14]], "Ti": [[2.1, 10.84, 3.91], [8.26, 5.43, 7.85], [10.71, 9.44, 1.47], [1.44, 0.43, 9.52], [9.28, 0.82, 10.23], [9.86, 6.35, 1.0], [1.73, 6.9, 5.34], [4.56, 10.45, 1.84], [6.96, 8.0, 0.42], [3.32, 8.42, 7.98], [5.55, 6.22, 9.56], [2.45, 2.21, 1.61]], "Zr": [[4.17, 0.59, 7.66], [9.67, 2.58, 7.61], [7.85, 10.37, 2.58], [6.8, 6.87, 3.87], [6.42, 7.8, 7.14], [9.8, 5.66, 4.54], [9.26, 9.09, 8.6], [8.03, 2.96, 2.07], [4.82, 9.9, 4.98], [7.73, 0.43, 6.47], [4.61, 4.75, 1.26]]}}, "density": {"method": "The volume that VASP's r²SCAN+rVV10 gave after the learned potential's quench.", "known_error": "It was 4% from the measured density (root mean square) in 45 oxide glasses and dense films.", "g_per_cm3": 5.82}, "thermal_conductivity": {"method": "Calculated by the harmonic theory of Allen and Feldman, in r²SCAN+rVV10 without spin, by our plane-wave PAW DFT code. That relaxed the cell's atoms again at its volume, to 0.003 eV/Å, and found its force constants by perturbation theory, at 500 eV and Γ. They were interpolated to 4×4×4 wavevectors, with the long-ranged forces of the Born charges. A mode's diffusivity sums its couplings to the others by the heat flux, and we gave that sum's delta function a Gaussian's standard deviation of 1.1 meV, which is four spacings of the lower half of the modes. The modes have Bose–Einstein statistics, and the structure is frozen at every temperature. Anharmonicity, the long free paths of sound waves, any electrons' heat and a film's interfaces are left out.", "known_error": "It usually reads low, and it failed its check on films. For about 55 bulk oxide glasses at room temperature, it gave a median 0.8 of the measured value, and 0.65 to 1.1 for eight in ten. About a quarter of those were measured as diffusivities, which we multiplied by our own heat capacities. For 19 oxide and nitride films the median was 0.8 too, but that range was 0.5 to 1.6, and it predicted the changes between one laboratory's films no better than assuming none. In–Zn and In–Ga–Zn oxides read 0.45 to 0.75, and no oxide of Hf or Zr could be checked. Other temperatures are nearly unchecked, and the cold values can be much lower still, as Si₃N₄'s was at 100 K.", "at_300_k_w_per_m_k": 0.877, "along_x_y_and_z_at_300_k_w_per_m_k": [0.938, 0.841, 0.85], "by_temperature_w_per_m_k": {"100 K": 0.406, "150 K": 0.578, "200 K": 0.709, "250 K": 0.806, "300 K": 0.877, "400 K": 0.968, "500 K": 1.02, "600 K": 1.05}}, "dielectric_response": {"method": "Perturbation theory in r²SCAN+rVV10 by our DFT code, on a shifted 2×2×2 mesh, with the ions' part from the harmonic modes at Γ. One soft mode can dominate that part in a cell.", "known_error": "These weren't themselves checked against measurements. In 356 oxide cells both constants were a median 2% above those of a method in VASP, whose static constant erred by about 25% against measured oxides. That one was 1.6 to 1.8 times too high for five of nine films with much La or Zr, and only 0.4 to 0.6 of the four highest measured constants, those of Nb₂O₅, SrTa₂O₆, LaLuO₃ and a bismuth borate.", "electronic_dielectric_constant": 4.83, "static_dielectric_constant": 22.3, "mean_born_charges_e": {"O": -2.54, "Ta": 6.04, "Ti": 5.01, "Zr": 5.45}}, "run_times": ["r²SCAN+rVV10 relaxation, perturbation theory with a field and Allen–Feldman sums in our DFT code (104 atoms): 647 s on 16 vCPUs (AMD EPYC)."]}